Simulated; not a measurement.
{"formula": "KFeCl2F", "space_group": "P4/mmm", "property": "band gap", "method": {"name": "HSE06, without phonons or spin–orbit coupling", "program": "dft", "known_error": "In our tests on 44 magnetic insulators of 3d metals, HSE06 missed the measured gap, mostly an edge of absorption, by 0.7 eV on average, and was usually too wide."}, "notes": ["Whether the gap is direct is judged in the zone of the magnetic cell, which is twice as large as the crystal's primitive cell and folds its bands.", "Excitations within a partly filled d shell can absorb light far below this gap.", "The remaining notes are on the crystal's structure and ground state.", "r²SCAN+U can choose the wrong magnetic order, or give one to a crystal that really has none."], "structure": {"cell": {"a": 5.097, "c": 3.967}, "sites": [["K", "1a", 0, 0, 0], ["Fe", "1d", 0.5, 0.5, 0.5], ["Cl", "2e", 0, 0.5, 0.5], ["F", "1c", 0.5, 0.5, 0]], "relaxed_in": "r²SCAN+U (U = 2.5 eV on Fe)", "starting_structure": "a calculated one from the Alexandria database"}, "values": {"band_gap_eV": 4.11, "gap_type": "indirect", "least_direct_gap_eV": 4.26, "sizes_of_the_largest_moments_within_atomic_spheres_μB": {"Fe": 3.39}}, "ground_state": {"method": "r²SCAN+U", "program": "dft", "energy_above_hull_meV_per_atom": 0, "band_gap_eV": 3.34, "magnetic_order": "antiferromagnetic"}, "run_times": {"this_property": ["HSE06 single point with band energies (10 atoms, 3×3×3 k-mesh, bands at 4 k-points, spin-polarised): 10 s on 16 vCPUs (AMD EPYC)."]}}